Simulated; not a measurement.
{"formula": "NaZnFe2(PO4)3", "space_group": "P2_12_12_1", "property": "refractive index and optical absorption", "method": {"name": "r²SCAN+U by independent particles, moved to HSE06's gap, without excitons, local fields, phonons or spin–orbit coupling", "program": "dft", "known_error": "We have no test on magnets, and in our tests on 54 other crystals with direct gaps over 1.2 eV, it missed the refractive index measured below the gap by 3% on average."}, "notes": ["In a magnet one shift for all transitions is crude, and those within an ion's own shell, which colour many such crystals, are missing.", "The onsets share the error of HSE06's gap. In our tests on 44 magnetic insulators of 3d metals, HSE06 missed the measured gap, mostly an edge of absorption, by 0.7 eV on average, and was usually too wide.", "Coordinates of k are in the reciprocal axes of the conventional cell.", "The remaining notes are on the crystal's structure and ground state.", "In our tests on oxides, the gap in r²SCAN with a U missed measured ones by 0.5 eV on average, and was about as often too wide as too narrow.", "r²SCAN+U can choose the wrong magnetic order, or give one to a crystal that really has none."], "values": {"refractive_index_at_long_wavelengths": 1.72, "electronic_permittivity": 2.97, "refractive_index_at_589_nm": 1.76, "refractive_index_at_589_nm_by_polarisation": {"along a": 1.75, "along b": 1.76, "along c": 1.77}, "birefringence_at_long_wavelengths": 0.02, "birefringence_at_589_nm": 0.023, "abbe_number": 25, "onset_of_direct_absorption_at_1_per_μm_eV": 4.01, "onset_above_band_gap_eV": 0.05, "onset_of_direct_absorption_at_10_per_μm_eV": 4.24, "direct_absorption_at_589_nm_per_μm": 0, "efficiency_of_an_ideal_solar_cell_0.5_μm_thick_by_direct_absorption_percent": 0.0}, "structure": {"cell": {"a": 5.113, "b": 12.178, "c": 15.008}, "sites": [["Na", "4a", 0.0451, 0.0221, 0.2107], ["Zn", "4a", 0.0722, 0.2923, 0.7422], ["Fe", "4a", 0.0079, 0.2872, 0.1385], ["Fe", "4a", 0.2414, 0.919, 0.008], ["P", "4a", 0.0134, 0.5429, 0.6594], ["P", "4a", 0.021, 0.364, 0.9231], ["P", "4a", 0.0971, 0.2614, 0.3661], ["O", "4a", 0.0106, 0.3107, 0.014], ["O", "4a", 0.0228, 0.0084, 0.939], ["O", "4a", 0.0365, 0.8693, 0.1045], ["O", "4a", 0.0372, 0.7208, 0.2209], ["O", "4a", 0.0442, 0.9471, 0.7789], ["O", "4a", 0.0415, 0.9867, 0.5718], ["O", "4a", 0.0508, 0.175, 0.4398], ["O", "4a", 0.1143, 0.7181, 0.8508], ["O", "4a", 0.1772, 0.1385, 0.8194], ["O", "4a", 0.1773, 0.8087, 0.6418], ["O", "4a", 0.203, 0.4182, 0.1748], ["O", "4a", 0.2124, 0.6484, 0.3765]], "relaxed_in": "r²SCAN+U (U = 2.5 eV on Fe)", "starting_structure": "a measured one from the Crystallography Open Database"}, "ground_state": {"method": "r²SCAN+U", "program": "dft", "energy_above_hull_meV_per_atom": 6, "magnetic_order": "ferrimagnetic"}, "notes_on_the_results": {"notes": ["Every transition is moved up by 1.19 eV, which makes the least direct gap 3.98 eV, as in HSE06. That is also its band gap, to within 0.02 eV.", "The transition across r²SCAN+U's least direct gap, at a point near k = (0, 0.21, 0), is weak: its Kane energy 2|p|²/m is 0.02 eV, as a mean over polarisations (0.05 along a, 0.00 along b and 0.00 along c). That is summed over the 2 transitions within about 0.03 eV of the lowest. The first transition at that point whose mean Kane energy is 1 eV or more lies 0.93 eV higher.", "The polarisations' onsets lie close together: their spread, from where one reaches 1 per μm to where all do, is 0.06 eV.", "Up to 11 eV, the mean ε₂, smoothed by 0.1 eV, has peaks of 2.2 at 4.9 eV and 1.1 at 6.5 eV."]}, "run_times": {"this_property": ["HSE06 single point with band energies (76 atoms, 6 k-points, bands at 2 k-points, spin-polarised): 4.0 min on 32 vCPUs (Intel Xeon).", "r²SCAN+U single point with independent-particle optics (76 atoms, 48 k-points, 528 bands, k·p interpolation between the k-points, spin-polarised): 12 min on 16 vCPUs (Intel Xeon).", "r²SCAN+U single point with independent-particle optics (76 atoms, 48 k-points, 1 k-point for the optics, 153 empty bands, spin-polarised): 15 min on 16 vCPUs (Intel Xeon).", "Together these used 9.3 vCPU-hours."]}}